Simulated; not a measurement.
{"formula": "Ba3MgNb2O9", "space_group": "P-3m1", "property": "the electronic and static permittivities, Born charges and optical vibrations at Γ", "method": {"name": "the dielectric response, starting from the crystal as relaxed in r²SCAN", "program": "our DFT code", "run_in": "r²SCAN", "as_run": ["Our DFT code calculated the response to a field and the vibrations at Γ by perturbation theory in r²SCAN, for the relaxed crystal. The k-mesh may be coarse for the vibrations. It wasn't refined further, since a small error in their forces would change the static permittivity by under 4%."], "by_quantity": ["birefringence: r²SCAN, of the electrons alone, at long wavelengths; in size", "refractive index: r²SCAN, of the electrons alone, at long wavelengths"], "in_general": "Perturbation theory gives the electronic permittivity and, except in most magnets, the Born charges. Where it can't take the ground state's functional, another stands in. Harmonic vibrations give the ions' part. Against measurements, r²SCAN's electronic permittivity was typically 5% off (HSE06's 2%), at worst 31% high or 66% low, and the top frequency 3%. Across 120 crystals, r²SCAN's static permittivity was typically 4% off below 20, and 21% above. Our DFT code gives the electrons' response and force constants. A repeat uses VASP. Our own scripts take slopes where runs give only forces or Berry phases, impose symmetry and sum rules, find the modes, and apply Gonze and Lee's formulas."}, "notes": ["Our DFT code calculated the response to a field and the vibrations at Γ by perturbation theory in r²SCAN, for the relaxed crystal. The k-mesh may be coarse for the vibrations. It wasn't refined further, since a small error in their forces would change the static permittivity by under 4%."], "values": {"electronic_permittivity": 4.49, "static_permittivity": 39.1, "refractive_index": 2.118, "birefringence": 0.033, "lowest_optical_vibration_at_Γ_in_cm⁻¹": 99, "highest_vibration_at_Γ_without_the_longitudinal_shift_in_cm⁻¹": 786, "highest_vibration_at_Γ_with_the_longitudinal_shift_in_cm⁻¹": 790}, "structure": {"cell": {"a": 5.785, "c": 7.1}, "sites": [["Ba", "1a", 0, 0, 0], ["Ba", "2d", "1/3", "2/3", 0.3331], ["Mg", "1b", 0, 0, 0.5], ["Nb", "2d", "1/3", "2/3", 0.8212], ["O", "3e", 0.5, 0, 0], ["O", "6i", 0.1718, 0.8282, 0.6745]], "relaxed_in": "r²SCAN", "starting_structure": "a measured one from the Crystallography Open Database"}, "notes_on_the_results": {"notes": ["Electronic permittivity ε∞, with the ions held: 4.53 in the plane of a and b and 4.39 along c, with a mean of 4.49. Well below the gap and above the vibrations, the mean gives a refractive index of 2.118, and the birefringence is 0.033, with the lower index for a field along c.", "Born charges in e, as means over directions: Ba1 +2.71 (principal values +2.02, +3.06 and +3.06), Ba2 +2.78 (principal values +2.62, +2.62 and +3.10), Mg +2.86, Nb +6.55, O1 −2.95 (principal values −5.17, −1.88 and −1.81), O2 −2.56 (principal values −3.66, −2.02 and −2.01).", "Static permittivity, with the ions free and the cell held: 45.3 in the plane of a and b and 26.8 along c, with a mean of 39.1. Of the 34.6 that the ions add to the mean, 11.8 comes from the vibration at 138 cm⁻¹ (kinetic energy 45% O, 42% Ba and 12% Nb), 11.0 from that at 198 cm⁻¹ (57% O and 38% Nb) and 3.51 from that at 275 cm⁻¹ (40% O, 39% Mg and 19% Nb). The lowest vibration that adds 0.1 or more is at 99 cm⁻¹ (95% Ba), and adds 0.69. The polar vibrations' mean frequency, weighted by what each adds and taken over inverse squares, is 165 cm⁻¹.", "Optical vibrations at Γ, without the longitudinal shift, run from 99 to 786 cm⁻¹, and number 42. The lowest one's kinetic energy is 95% Ba, and the highest one's 99% O. With the field that a long polar wave brings, the highest frequency in any direction is 790 cm⁻¹."]}, "run_times": {"this_calculation": ["Our DFT code, r²SCAN DFPT Γ-point phonons, permittivity and Born charges with their ground state (15 atoms, 4×4×4 k-mesh, 4×4×4 k-mesh for the density and further k-points of its own for the field's response): 44 s on 16 vCPUs (Intel Xeon)."]}}